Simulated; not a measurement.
{"formula": "K3Fe2H9", "space_group": "P6_3/mmc", "property": "Bader charges", "method": {"name": "r²SCAN, with Bader's analysis of the density", "program": "our DFT code", "known_error": "In our tests on over 100 crystals, our DFT code's and VASP's mean charges of an element differed by 0.01 e in the median, and by about 0.3 e at most, in perchlorates, where our DFT code's match a calculation with all the electrons."}, "notes": ["A Bader charge is not an oxidation state: in a salt it's usually smaller, and in an alloy it also counts how the atoms share the space.", "Our own script averages the atoms' charges, and gives any maximum of the density on a bond between two like atoms of a non-metal or metalloid to those atoms.", "The remaining notes are on the crystal's structure and ground state.", "r²SCAN can choose the wrong magnetic order, or give one to a crystal that really has none.", "r²SCAN puts the magnetic metals Cr, Fe and Co too low in energy beside many of their compounds, so this crystal's energy above the hull may be too high."], "caution": "The crystal's structure or ground state is in some doubt; see the notes after the results.", "structure": {"cell": {"a": 5.653, "c": 13.577}, "sites": [["K", "2b", 0, 0, 0.25], ["K", "4f", "1/3", "2/3", 0.0816], ["Fe", "4f", "1/3", "2/3", 0.6717], ["H", "6h", 0.5312, 0.0624, 0.25], ["H", "12k", 0.2064, 0.4128, 0.6032]], "relaxed_in": "r²SCAN", "starting_structure": "a guess, made by putting other elements into another crystal's structure, and relaxing or resizing it with learned potentials"}, "values": {"mean_charges_e": {"K": 0.82, "Fe": 0.7, "H": -0.43}, "mean_basin_volumes_Å3": {"K": 21.5, "Fe": 11.3, "H": 10.9}}, "ground_state": {"method": "r²SCAN", "program": "our DFT code", "energy_above_hull_meV_per_atom": 1, "magnetic_order": "antiferromagnetic", "kind_of_order_is_decided_in_this_method": false}, "notes_on_the_results": {"notes": ["The remaining notes are on the crystal's structure and ground state.", "The magnetic order is undecided, since the lowest states are too close to rank with confidence.", "In its magnetic order, a distortion shifts atoms by up to 0.06 Å, which is averaged out in the structure that is given.", "Without a U, the gap in r²SCAN of a compound with moments on an open d shell can be several times too narrow."]}, "run_times": {"this_property": ["Our DFT code, r²SCAN single point with Bader charges (56 atoms, 60 k-points, spin-polarised): 88 s on 16 vCPUs (Intel Xeon)."]}}